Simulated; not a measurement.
{"material": "CuGa₂ on GaN(10-10)", "family": "contacts to nitride semiconductors", "design": {"semiconductor": "GaN", "face": "(10-10)", "contact": "CuGa2"}, "name": "CuGa₂ on GaN(10-10)", "semiconductor": "GaN", "semiconductor_face": "(10-10)", "contact": "CuGa2", "contact_structure": "relaxed from COD 1524302", "contact_space_group": "P4/mmm", "spin": "none, so any magnetic order is left out", "terminating_element": null, "segregated_element": null, "method": "Periodic cells of alternating semiconductor and contact, each with two interfaces and its own orientation of the contact, which takes the strain. The learned potential PET-MAD chose each cell's endings and arrangement. Our DFT code then relaxed all but the semiconductor's middle in r²SCAN (PAW, 480 eV). A barrier joins r²SCAN's Fermi level to the bulk's HSE06 band edges through the electrostatic potential in that middle, with spin–orbit coupling in the valence edge. It and the interface energy are means of the cell's two interfaces. The interface energy is against the bulk semiconductor and the strained contact, whose strain energy is the learned potential's, at the chemical potentials given, which are in the middle of any range that is left free, and against the pure element for any added atoms. That with no reservoir has each cell at the potentials that favour it least, of those that the two crystals allow. A relaxation has settled once its forces are under 0.12 eV/Å and the next step promises under 0.03 eV, or once they are under 0.35 eV/Å and two steps have gained under 0.03 eV.", "check_against_measurements": {"summary": "This method failed its comparison with measurements on such contacts. Against published electron barriers of 13 contacts on GaN and AlN, it was 1.16 eV off (root mean square), though studies of n-type and p-type layers differ by more than that among themselves. Within one study, the difference between two contacts was 1.00 eV off, which is worse than the 0.42 eV of predicting none. AlGaN₂, BN, most compounds and interface energies are unchecked. That comparison came before the search was made to favour stoichiometric faces, and a rerun of most of its cases was still worse than predicting none. The calculated gaps of GaN and AlN are 3.15 and 5.61 eV, against a measured 3.43 (Liu et al., MRS Proceedings) and 6.02 (Physical Review B 82, 075208, 2010). So these values are this method's, and aren't known to be a real contact's.", "properties": {}}, "notes": ["every interface is clean and at 0 K; the search lets the outer 3 to 4 Å of each crystal mix, which for a reactive metal can take up most or all of the contact, as that may be only 11 Å thick", "the search is short and can miss the lowest arrangement, and the barriers have no image lowering or band bending", "the k-mesh is shifted to leave out the zone's centre, so states at a band's very edge aren't sampled; a negative barrier means that the Fermi level lies in the band, and its size is rough", "VASP supplied the band edges' small steps from the k-mesh to the true extrema, and the spin–orbit shift", "in choosing the cells, any more or less N than a stoichiometric face has was priced at whichever end of the semiconductor's range of chemical potentials favours it least"], "electron_barrier_eV": 0.81, "hole_barrier_eV": 2.34, "hse06_band_gap_eV": 3.15, "interface_energy_J_per_m2": 1.19, "interface_energy_with_no_reservoir_J_per_m2": 1.23, "values_are": "means over the cells", "cells_without_a_result": 0, "barrier_standard_error_eV": 0.19, "barrier_standard_error_is": "from the 0.27 eV by which such a contact's cells usually scatter", "chemical_potentials_against_the_elements_eV": {"Ga": -0.06, "N": -1.25, "Cu": -0.12}, "cells": [{"contact_face": "(100)", "contact_strains_percent": [6.8, -4.1], "area_angstrom2": 66.2, "formula": "Cu17Ga103N64", "electron_barrier_eV": 0.84, "hole_barrier_eV": 2.31, "interface_energy_J_per_m2": 1.16, "k_mesh": [4, 4, 1], "largest_force_eV_per_angstrom": 0.095, "relaxation_settled": true, "thickest_mixed_layer_angstrom": 0.0, "contact_atoms": 56, "contact_atoms_over_3.6_angstrom_from_the_semiconductors": 40, "structure_from_the_learned_potential": {"lattice_angstrom": [[3.188, 5.194, 0.0], [-9.565, 5.194, 0.0], [-5.045, -0.613, 35.698]], "species": ["Ga", "Ga", "Ga", "Ga", "Ga", "Ga", "Ga", "Ga", "Cu", "Cu", "Cu", "Cu", "Ga", "Ga", "Ga", "Ga", "Ga", "Ga", "Ga", "Ga", "Ga", "Ga", "Ga", "Ga", "N", "N", "N", "N", "N", "Ga", "N", "N", "Ga", "N", "Ga", "Ga", "N", "Ga", "Ga", "Ga", "N", "Ga", "N", "N", "N", "N", "N", "N", "Ga", "Ga", "Ga", "Ga", "Ga", "N", "Ga", "N", "Ga", "N", "Ga", "N", "Ga", "N", "Ga", "N", "Ga", "N", "Ga", "N", "Ga", "N", "Ga", "N", "Ga", "N", "Ga", "N", "Ga", "N", "Ga", "N", "Ga", "N", "Ga", "N", "Ga", "N", "Ga", "N", "Ga", "N", "Ga", "N", "Ga", "N", "Ga", "N", "Ga", "N", "Ga", "N", "Ga", "N", "Ga", "N", "Ga", "N", "Ga", "N", "Ga", "N", "Ga", "N", "Ga", "N", "Ga", "N", "Ga", "Ga", "Ga", "Ga", "N", "N", "N", "N", "N", "N", "N", "Ga", "N", "Ga", "Ga", "Ga", "Ga", "Ga", "Ga", "Ga", "N", "N", "N", "N", "N", "N", "N", "Ga", "N", "Ga", "Ga", "Ga", "Ga", "Ga", "Ga", "Ga", "Ga", "Ga", "Ga", "Cu", "Cu", "Cu", "Cu", "Cu", "Ga", "Ga", "Ga", "Ga", "Ga", "Ga", "Ga", "Ga", "Cu", "Cu", "Cu", "Cu", "Ga", "Ga", "Ga", "Ga", "Ga", "Ga", "Ga", "Ga", "Cu", "Cu", "Cu", "Cu"], "cartesian_positions_angstrom": [[-3.855, 4.621, -15.153], [-1.584, 3.02, -15.176], [2.53, 4.896, -15.105], [-4.524, 8.627, -15.113], [0.901, 1.722, -14.998], [-6.291, 5.752, -15.072], [0.009, 5.988, -15.028], [-2.482, 6.845, -14.748], [0.45, 3.784, -13.709], [-6.56, 8.078, -13.645], [-5.806, 3.809, -13.61], [-3.397, 2.861, -13.548], [-3.438, 5.378, -12.57], [2.905, 5.293, -12.521], [-6.196, 5.889, -12.405], [0.098, 5.798, -12.385], [-4.58, 8.118, -12.099], [-1.398, 2.888, -12.096], [1.38, 2.377, -11.891], [-1.793, 7.57, -11.803], [-4.776, 5.164, -10.14], [-7.966, 5.222, -10.138], [-1.598, 5.214, -10.13], [1.576, 5.151, -10.135], [-4.766, 8.466, -10.156], [-1.583, 3.26, -10.157], [1.573, 3.19, -10.109], [-4.797, 3.209, -10.058], [-0.016, 0.631, -9.213], [-6.362, 7.788, -9.227], [-6.361, 5.832, -9.194], [-3.199, 5.832, -9.191], [-3.167, 2.589, -9.204], [0.009, 5.826, -9.179], [-0.024, 2.588, -9.178], [-3.215, 7.789, -9.16], [-6.372, 8.422, -7.384], [-6.378, 10.375, -7.348], [-3.189, 5.183, -7.337], [-6.374, 5.192, -7.338], [-3.179, 3.23, -7.368], [0.0, 5.186, -7.33], [-0.007, 3.231, -7.356], [-3.198, 8.432, -7.344], [-7.974, 5.832, -6.447], [-4.782, 5.831, -6.437], [-1.596, 5.833, -6.439], [1.598, 5.827, -6.438], [-7.968, 7.788, -6.443], [-1.591, 7.789, -6.436], [-4.789, 7.788, -6.426], [-1.595, 2.59, -6.425], [-1.594, 5.196, -4.59], [-1.595, 3.239, -4.601], [1.596, 5.192, -4.59], [1.595, 3.235, -4.61], [-4.782, 5.193, -4.589], [-4.782, 3.237, -4.606], [-7.971, 5.197, -4.594], [-4.785, 8.434, -4.602], [-3.188, 2.599, -3.682], [0.0, 5.836, -3.682], [0.0, 2.599, -3.682], [0.0, 0.642, -3.682], [-3.188, 7.792, -3.682], [-3.188, 5.836, -3.682], [-6.377, 7.792, -3.682], [-6.377, 5.836, -3.682], [0.0, 5.196, -1.841], [0.0, 3.239, -1.841], [0.0, 0.002, -1.841], [-6.377, 8.433, -1.841], [-3.188, 5.196, -1.841], [-3.188, 3.239, -1.841], [-6.377, 5.196, -1.841], [-3.188, 8.433, -1.841], [-1.594, 2.599, -0.92], [1.594, 5.836, -0.92], [1.594, 2.599, -0.92], [-7.971, 5.836, -0.92], [-4.783, 2.599, -0.92], [-1.594, 5.836, -0.92], [-4.783, 7.792, -0.92], [-4.783, 5.836, -0.92], [1.594, 5.196, 0.92], [1.594, 3.239, 0.92], [-7.971, 5.196, 0.92], [-4.783, 8.433, 0.92], [-1.594, 5.196, 0.92], [-1.594, 3.239, 0.92], [-4.783, 5.196, 0.92], [-4.783, 3.239, 0.92], [0.0, 2.599, 1.841], [0.0, 0.642, 1.841], [-6.377, 7.792, 1.841], [-6.377, 5.836, 1.841], [-3.188, 2.599, 1.841], [0.0, 5.836, 1.841], [-3.188, 7.792, 1.841], [-3.188, 5.836, 1.841], [0.0, 0.002, 3.682], [-6.377, 8.433, 3.682], [-6.377, 5.196, 3.682], [-3.188, 8.433, 3.682], [0.0, 5.196, 3.682], [0.0, 3.239, 3.682], [-3.188, 5.196, 3.682], [-3.188, 3.239, 3.682], [1.596, 2.598, 4.59], [-7.969, 5.836, 4.601], [-4.781, 7.795, 4.596], [-4.782, 5.837, 4.602], [-1.595, 2.603, 4.594], [1.596, 5.841, 4.592], [-4.784, 2.601, 4.599], [-1.597, 5.839, 4.601], [1.602, 5.199, 6.414], [-4.781, 5.198, 6.429], [-7.962, 5.197, 6.429], [-1.601, 5.204, 6.429], [1.598, 3.243, 6.436], [-1.6, 3.247, 6.446], [-4.781, 8.435, 6.45], [-4.792, 3.241, 6.457], [0.007, 5.844, 7.325], [0.005, 0.645, 7.341], [-6.366, 5.834, 7.364], [0.003, 2.597, 7.33], [-3.197, 5.834, 7.371], [-6.378, 7.791, 7.344], [-3.193, 2.602, 7.351], [-3.196, 7.79, 7.37], [0.014, 5.194, 9.132], [-6.366, 10.403, 9.168], [-6.352, 5.197, 9.19], [-3.196, 5.186, 9.199], [-0.006, 3.245, 9.182], [-6.384, 8.454, 9.194], [-3.207, 3.233, 9.226], [-3.21, 8.437, 9.25], [-7.947, 5.898, 10.026], [-1.578, 5.828, 10.03], [1.604, 5.827, 10.071], [-1.595, 2.596, 10.105], [-4.776, 5.842, 10.149], [1.582, 2.663, 10.135], [-1.604, 7.789, 10.17], [-4.816, 7.814, 10.162], [-1.398, 5.177, 11.832], [-7.848, 5.572, 11.903], [1.5, 5.142, 11.916], [-4.748, 5.44, 12.067], [-5.918, 8.475, 12.454], [-1.335, 2.738, 12.668], [-1.911, 8.001, 12.722], [1.218, 2.771, 12.689], [0.008, 6.483, 13.337], [-2.864, 5.793, 13.614], [0.049, 0.739, 13.623], [-6.538, 4.694, 13.677], [-2.945, 3.473, 14.643], [-7.263, 6.865, 14.82], [-3.302, 7.794, 15.01], [1.299, 5.101, 15.062], [-5.74, 8.976, 14.984], [-0.201, 3.027, 15.03], [-4.698, 5.529, 15.201], [-1.182, 6.086, 15.453], [-6.85, 4.738, 16.308], [0.198, 0.781, 16.285], [-2.122, 2.08, 16.607], [-4.494, 3.345, 16.65], [-3.421, 7.679, 17.763], [-5.818, 8.948, 17.682], [1.372, 5.062, 17.855], [-0.994, 6.349, 18.002], [-4.823, 5.576, 17.925], [-7.256, 6.854, 17.71], [-0.022, 2.958, 17.789], [-2.441, 4.242, 17.851], [-6.933, 4.682, 19.016], [0.257, 0.746, 19.016], [-2.041, 2.098, 19.312], [-4.602, 3.306, 19.31]]}, "structure_relaxed_in_r2scan": {"lattice_angstrom": [[3.188, 5.194, 0.0], [-9.565, 5.194, 0.0], [-5.012, -0.766, 35.625]], "species": ["Ga", "Ga", "Ga", "Ga", "Ga", "Ga", "Ga", "Ga", "Cu", "Cu", "Cu", "Cu", "Ga", "Ga", "Ga", "Ga", "Ga", "Ga", "Ga", "Ga", "Ga", "Ga", "Ga", "Ga", "N", "N", "N", "N", "N", "Ga", "N", "N", "Ga", "N", "Ga", "Ga", "N", "Ga", "Ga", "Ga", "N", "Ga", "N", "N", "N", "N", "N", "N", "Ga", "Ga", "Ga", "Ga", "Ga", "N", "Ga", "N", "Ga", "N", "Ga", "N", "Ga", "N", "Ga", "N", "Ga", "N", "Ga", "N", "Ga", "N", "Ga", "N", "Ga", "N", "Ga", "N", "Ga", "N", "Ga", "N", "Ga", "N", "Ga", "N", "Ga", "N", "Ga", "N", "Ga", "N", "Ga", "N", "Ga", "N", "Ga", "N", "Ga", "N", "Ga", "N", "Ga", "N", "Ga", "N", "Ga", "N", "Ga", "N", "Ga", "N", "Ga", "N", "Ga", "N", "Ga", "N", "Ga", "Ga", "Ga", "Ga", "N", "N", "N", "N", "N", "N", "N", "Ga", "N", "Ga", "Ga", "Ga", "Ga", "Ga", "Ga", "Ga", "N", "N", "N", "N", "N", "N", "N", "Ga", "N", "Ga", "Ga", "Ga", "Ga", "Ga", "Ga", "Ga", "Ga", "Ga", "Ga", "Cu", "Cu", "Cu", "Cu", "Cu", "Ga", "Ga", "Ga", "Ga", "Ga", "Ga", "Ga", "Ga", "Cu", "Cu", "Cu", "Cu", "Ga", "Ga", "Ga", "Ga", "Ga", "Ga", "Ga", "Ga", "Cu", "Cu", "Cu", "Cu"], "cartesian_positions_angstrom": [[-3.847, 4.705, -15.096], [-1.568, 3.062, -15.184], [2.484, 4.981, -15.006], [-4.519, 8.704, -15.119], [0.889, 1.762, -14.987], [-6.313, 5.845, -15.033], [-0.018, 6.065, -15.019], [-2.497, 6.898, -14.73], [0.46, 3.823, -13.711], [-6.548, 8.129, -13.601], [-5.801, 3.864, -13.611], [-3.376, 2.896, -13.517], [-3.347, 5.387, -12.554], [2.928, 5.332, -12.436], [-6.084, 5.93, -12.356], [0.187, 5.814, -12.358], [-4.559, 8.23, -12.126], [-1.354, 2.944, -12.114], [1.373, 2.335, -11.883], [-1.806, 7.561, -11.816], [-4.796, 5.164, -10.161], [-7.972, 5.23, -10.129], [-1.592, 5.219, -10.142], [1.578, 5.131, -10.148], [-4.761, 8.469, -10.149], [-1.571, 3.262, -10.15], [1.567, 3.172, -10.097], [-4.8, 3.204, -10.062], [-0.028, 0.626, -9.19], [-6.36, 7.784, -9.233], [-6.368, 5.833, -9.172], [-3.21, 5.827, -9.199], [-3.163, 2.589, -9.222], [0.012, 5.827, -9.176], [-0.027, 2.582, -9.17], [-3.216, 7.786, -9.165], [-6.373, 8.419, -7.376], [-6.382, 10.372, -7.348], [-3.193, 5.181, -7.355], [-6.379, 5.189, -7.338], [-3.18, 3.227, -7.37], [-0.002, 5.187, -7.34], [-0.008, 3.232, -7.343], [-3.198, 8.427, -7.338], [-7.978, 5.83, -6.436], [-4.782, 5.827, -6.433], [-1.6, 5.831, -6.439], [1.594, 5.827, -6.431], [-7.969, 7.784, -6.444], [-1.591, 7.785, -6.443], [-4.79, 7.783, -6.43], [-1.599, 2.589, -6.428], [-1.595, 5.195, -4.596], [-1.596, 3.239, -4.596], [1.595, 5.19, -4.592], [1.596, 3.235, -4.604], [-4.782, 5.191, -4.593], [-4.781, 3.236, -4.603], [-7.972, 5.194, -4.594], [-4.785, 8.432, -4.597], [-3.188, 2.599, -3.682], [0.0, 5.836, -3.682], [0.0, 2.599, -3.682], [0.0, 0.642, -3.682], [-3.188, 7.792, -3.682], [-3.188, 5.836, -3.682], [-6.377, 7.792, -3.682], [-6.377, 5.836, -3.682], [0.0, 5.196, -1.841], [0.0, 3.239, -1.841], [0.0, 0.002, -1.841], [-6.377, 8.433, -1.841], [-3.188, 5.196, -1.841], [-3.188, 3.239, -1.841], [-6.377, 5.196, -1.841], [-3.188, 8.433, -1.841], [-1.594, 2.599, -0.92], [1.594, 5.836, -0.92], [1.594, 2.599, -0.92], [-7.971, 5.836, -0.92], [-4.783, 2.599, -0.92], [-1.594, 5.836, -0.92], [-4.783, 7.792, -0.92], [-4.783, 5.836, -0.92], [1.594, 5.196, 0.92], [1.594, 3.239, 0.92], [-7.971, 5.196, 0.92], [-4.783, 8.433, 0.92], [-1.594, 5.196, 0.92], [-1.594, 3.239, 0.92], [-4.783, 5.196, 0.92], [-4.783, 3.239, 0.92], [0.0, 2.599, 1.841], [0.0, 0.642, 1.841], [-6.377, 7.792, 1.841], [-6.377, 5.836, 1.841], [-3.188, 2.599, 1.841], [0.0, 5.836, 1.841], [-3.188, 7.792, 1.841], [-3.188, 5.836, 1.841], [0.0, 0.002, 3.682], [-6.377, 8.433, 3.682], [-6.377, 5.196, 3.682], [-3.188, 8.433, 3.682], [0.0, 5.196, 3.682], [0.0, 3.239, 3.682], [-3.188, 5.196, 3.682], [-3.188, 3.239, 3.682], [1.594, 2.598, 4.592], [-7.969, 5.837, 4.595], [-4.781, 7.794, 4.601], [-4.781, 5.837, 4.598], [-1.597, 2.604, 4.6], [1.595, 5.843, 4.586], [-4.784, 2.602, 4.605], [-1.597, 5.84, 4.598], [1.598, 5.203, 6.416], [-4.779, 5.201, 6.434], [-7.964, 5.199, 6.431], [-1.604, 5.207, 6.436], [1.591, 3.248, 6.429], [-1.605, 3.251, 6.446], [-4.781, 8.437, 6.448], [-4.792, 3.244, 6.457], [0.004, 5.855, 7.319], [0.002, 0.656, 7.323], [-6.368, 5.844, 7.345], [-0.001, 2.604, 7.34], [-3.195, 5.84, 7.372], [-6.386, 7.798, 7.348], [-3.196, 2.613, 7.372], [-3.197, 7.796, 7.385], [0.007, 5.208, 9.133], [-6.367, 10.419, 9.159], [-6.35, 5.216, 9.184], [-3.198, 5.204, 9.22], [-0.016, 3.259, 9.179], [-6.398, 8.475, 9.177], [-3.208, 3.248, 9.24], [-3.207, 8.458, 9.244], [-7.951, 5.924, 9.996], [-1.573, 5.847, 10.044], [1.6, 5.833, 10.056], [-1.595, 2.602, 10.133], [-4.782, 5.878, 10.131], [1.576, 2.687, 10.14], [-1.611, 7.815, 10.202], [-4.829, 7.852, 10.155], [-1.363, 5.229, 11.864], [-7.85, 5.653, 11.881], [1.509, 5.147, 11.913], [-4.822, 5.56, 12.087], [-5.666, 8.496, 12.485], [-1.234, 2.798, 12.64], [-1.864, 8.055, 12.737], [1.364, 2.804, 12.729], [0.073, 6.537, 13.342], [-2.867, 5.816, 13.613], [0.041, 0.693, 13.602], [-6.636, 4.638, 13.626], [-2.95, 3.508, 14.555], [-7.291, 6.753, 14.882], [-3.33, 7.764, 14.973], [1.26, 5.09, 15.026], [-5.808, 8.883, 14.963], [-0.15, 2.945, 15.011], [-4.76, 5.437, 15.113], [-1.119, 6.155, 15.425], [-6.851, 4.654, 16.324], [0.144, 0.68, 16.247], [-2.112, 2.113, 16.524], [-4.473, 3.309, 16.634], [-3.426, 7.644, 17.707], [-5.82, 8.895, 17.645], [1.362, 5.061, 17.788], [-0.981, 6.286, 17.949], [-4.8, 5.533, 17.845], [-7.284, 6.766, 17.674], [-0.023, 2.9, 17.753], [-2.422, 4.195, 17.821], [-6.883, 4.62, 18.979], [0.237, 0.654, 18.975], [-2.05, 2.076, 19.327], [-4.57, 3.241, 19.25]]}}, {"contact_face": "(101)", "contact_strains_percent": [-1.4, -6.7], "area_angstrom2": 66.2, "formula": "Cu17Ga103N64", "electron_barrier_eV": 0.78, "hole_barrier_eV": 2.37, "interface_energy_J_per_m2": 1.22, "rough_electron_barriers_at_the_semiconductors_upper_and_lower_faces_from_the_field_in_its_middle_eV": [0.72, 0.85], "k_mesh": [4, 4, 1], "largest_force_eV_per_angstrom": 0.099, "relaxation_settled": true, "thickest_mixed_layer_angstrom": 0.0, "contact_atoms": 56, "contact_atoms_over_3.6_angstrom_from_the_semiconductors": 39, "structure_from_the_learned_potential": {"lattice_angstrom": [[3.188, 5.194, 0.0], [-9.565, 5.194, 0.0], [-4.837, 0.254, 35.485]], "species": ["Ga", "Ga", "Ga", "Ga", "Cu", "Cu", "Cu", "Ga", "Cu", "Ga", "Cu", "Ga", "Ga", "Ga", "Ga", "Ga", "Ga", "Ga", "N", "N", "Ga", "Ga", "N", "N", "N", "Ga", "N", "N", "Ga", "Ga", "N", "Ga", "Ga", "N", "Ga", "Ga", "N", "N", "Ga", "N", "N", "N", "N", "N", "Ga", "Ga", "Ga", "Ga", "Ga", "N", "Ga", "N", "Ga", "N", "Ga", "N", "Ga", "N", "Ga", "N", "Ga", "N", "Ga", "N", "Ga", "N", "Ga", "N", "Ga", "N", "Ga", "N", "Ga", "N", "Ga", "N", "Ga", "N", "Ga", "N", "Ga", "N", "Ga", "N", "Ga", "N", "Ga", "N", "Ga", "N", "Ga", "N", "Ga", "N", "Ga", "N", "Ga", "N", "Ga", "N", "Ga", "N", "Ga", "N", "Ga", "N", "Ga", "N", "Ga", "N", "Ga", "N", "Ga", "Ga", "Ga", "Ga", "N", "N", "N", "N", "N", "Ga", "N", "N", "Ga", "Ga", "Ga", "N", "Ga", "Ga", "Ga", "N", "N", "N", "N", "Ga", "N", "N", "Ga", "Ga", "Ga", "N", "N", "Ga", "Ga", "Ga", "Ga", "Ga", "Ga", "Ga", "Ga", "Ga", "Cu", "Cu", "Cu", "Cu", "Ga", "Ga", "Ga", "Ga", "Ga", "Ga", "Ga", "Ga", "Cu", "Cu", "Cu", "Cu", "Ga", "Ga", "Ga", "Ga", "Ga", "Ga", "Ga", "Ga", "Cu", "Cu", "Cu", "Cu", "Ga", "Ga", "Ga", "Ga"], "cartesian_positions_angstrom": [[-0.052, 1.05, -14.653], [-7.112, 4.596, -14.39], [-4.553, 3.295, -14.57], [0.536, 6.732, -14.446], [-3.478, 7.3, -13.63], [-6.547, 8.883, -13.679], [0.284, 3.382, -13.569], [-5.903, 6.114, -12.693], [-1.14, 5.384, -12.792], [-3.571, 4.855, -12.793], [-8.512, 5.571, -12.536], [1.496, 5.427, -12.514], [-1.588, 3.006, -12.036], [-1.645, 7.616, -11.953], [-4.816, 8.375, -11.946], [-7.874, 7.764, -11.829], [-4.808, 5.149, -10.194], [-1.57, 5.207, -10.182], [-4.809, 3.185, -10.147], [-1.591, 3.242, -10.095], [-8.001, 5.264, -10.121], [1.607, 5.196, -10.065], [1.621, 3.232, -10.023], [-4.776, 8.477, -10.027], [-3.206, 5.808, -9.273], [-3.188, 2.588, -9.207], [-6.361, 5.828, -9.219], [-0.011, 5.834, -9.191], [-3.199, 7.762, -9.188], [-0.009, 2.601, -9.163], [-0.01, 0.658, -9.146], [-6.35, 7.78, -9.143], [-3.192, 5.184, -7.378], [-3.194, 3.231, -7.378], [-6.371, 5.177, -7.355], [-0.009, 5.193, -7.337], [-3.184, 8.415, -7.364], [-0.003, 3.242, -7.34], [-6.376, 10.383, -7.315], [-6.371, 8.428, -7.325], [-4.777, 5.826, -6.455], [-1.609, 5.834, -6.452], [-7.959, 5.829, -6.439], [1.585, 5.837, -6.432], [-1.6, 2.599, -6.43], [-1.592, 7.788, -6.434], [-7.972, 7.787, -6.421], [-4.775, 7.782, -6.421], [-1.597, 5.197, -4.596], [-1.597, 3.241, -4.603], [1.592, 5.195, -4.587], [1.593, 3.24, -4.597], [-4.78, 5.194, -4.597], [-4.782, 3.237, -4.607], [-7.968, 5.194, -4.589], [-4.78, 8.432, -4.599], [-3.188, 2.599, -3.682], [0.0, 5.836, -3.682], [0.0, 2.599, -3.682], [0.0, 0.642, -3.682], [-3.188, 7.792, -3.682], [-3.188, 5.836, -3.682], [-6.377, 7.792, -3.682], [-6.377, 5.836, -3.682], [0.0, 5.196, -1.841], [0.0, 3.239, -1.841], [0.0, 0.002, -1.841], [-6.377, 8.433, -1.841], [-3.188, 5.196, -1.841], [-3.188, 3.239, -1.841], [-6.377, 5.196, -1.841], [-3.188, 8.433, -1.841], [-1.594, 2.599, -0.92], [1.594, 5.836, -0.92], [1.594, 2.599, -0.92], [-7.971, 5.836, -0.92], [-4.783, 2.599, -0.92], [-1.594, 5.836, -0.92], [-4.783, 7.792, -0.92], [-4.783, 5.836, -0.92], [1.594, 5.196, 0.92], [1.594, 3.239, 0.92], [-7.971, 5.196, 0.92], [-4.783, 8.433, 0.92], [-1.594, 5.196, 0.92], [-1.594, 3.239, 0.92], [-4.783, 5.196, 0.92], [-4.783, 3.239, 0.92], [0.0, 2.599, 1.841], [0.0, 0.642, 1.841], [-6.377, 7.792, 1.841], [-6.377, 5.836, 1.841], [-3.188, 2.599, 1.841], [0.0, 5.836, 1.841], [-3.188, 7.792, 1.841], [-3.188, 5.836, 1.841], [0.0, 0.002, 3.682], [-6.377, 8.433, 3.682], [-6.377, 5.196, 3.682], [-3.188, 8.433, 3.682], [0.0, 5.196, 3.682], [0.0, 3.239, 3.682], [-3.188, 5.196, 3.682], [-3.188, 3.239, 3.682], [1.596, 2.599, 4.587], [-7.97, 5.838, 4.6], [-4.78, 7.791, 4.589], [-4.781, 5.834, 4.61], [-1.595, 2.603, 4.589], [1.59, 5.84, 4.597], [-4.782, 2.6, 4.592], [-1.597, 5.836, 4.612], [1.58, 5.196, 6.418], [-7.967, 5.194, 6.422], [-4.774, 5.195, 6.44], [-1.603, 5.202, 6.444], [-1.596, 3.247, 6.441], [1.599, 3.24, 6.44], [-4.774, 8.433, 6.44], [-4.779, 3.24, 6.445], [-0.011, 0.643, 7.321], [0.001, 2.597, 7.324], [-0.007, 5.842, 7.371], [-6.372, 5.831, 7.358], [-6.365, 7.781, 7.33], [-3.186, 2.606, 7.345], [-3.184, 7.789, 7.345], [-3.192, 5.835, 7.404], [-6.407, 10.363, 9.122], [-0.003, 5.192, 9.194], [-6.38, 5.195, 9.185], [0.009, 3.242, 9.187], [-6.364, 8.414, 9.191], [-3.17, 3.262, 9.208], [-3.171, 8.436, 9.2], [-3.192, 5.215, 9.252], [-8.012, 5.807, 10.024], [1.592, 5.822, 10.086], [-7.968, 7.762, 10.067], [-1.574, 2.59, 10.098], [-1.579, 7.825, 10.12], [-1.584, 5.863, 10.154], [-4.81, 5.866, 10.17], [-4.768, 7.835, 10.169], [-8.324, 5.189, 11.841], [1.75, 5.276, 11.977], [-4.973, 5.279, 12.021], [-1.326, 5.487, 12.048], [1.872, 2.736, 12.559], [-1.33, 2.924, 12.606], [-3.948, 3.082, 12.612], [-3.771, 8.343, 12.597], [0.1, 1.241, 13.654], [0.345, 6.278, 13.717], [-6.82, 5.591, 13.654], [-2.323, 6.956, 13.943], [-6.771, 7.86, 14.828], [-2.328, 4.577, 14.505], [-4.629, 6.344, 14.555], [0.347, 3.707, 14.573], [-1.269, 1.234, 15.74], [-3.781, 2.633, 15.549], [-6.229, 3.816, 15.377], [-8.526, 5.125, 15.569], [-0.36, 5.398, 16.154], [-2.825, 6.599, 16.403], [-5.141, 7.971, 16.596], [1.897, 4.001, 16.688], [-0.317, 2.948, 17.395], [-2.581, 4.188, 17.24], [-5.089, 5.409, 17.189], [-7.521, 6.733, 17.366], [1.283, 5.652, 18.44], [-1.006, 6.856, 18.176], [-3.328, 8.36, 18.234], [-5.826, 9.677, 18.331], [-1.01, 4.492, 19.338], [-3.309, 5.884, 18.927], [-5.643, 7.178, 18.966], [1.405, 3.17, 19.306], [-0.819, 2.082, 20.173], [-3.276, 3.419, 19.822], [-5.565, 4.772, 19.969], [-7.84, 5.924, 20.087]]}, "structure_relaxed_in_r2scan": {"lattice_angstrom": [[3.188, 5.194, 0.0], [-9.565, 5.194, 0.0], [-4.881, 0.346, 35.36]], "species": ["Ga", "Ga", "Ga", "Ga", "Cu", "Cu", "Cu", "Ga", "Cu", "Ga", "Cu", "Ga", "Ga", "Ga", "Ga", "Ga", "Ga", "Ga", "N", "N", "Ga", "Ga", "N", "N", "N", "Ga", "N", "N", "Ga", "Ga", "N", "Ga", "Ga", "N", "Ga", "Ga", "N", "N", "Ga", "N", "N", "N", "N", "N", "Ga", "Ga", "Ga", "Ga", "Ga", "N", "Ga", "N", "Ga", "N", "Ga", "N", "Ga", "N", "Ga", "N", "Ga", "N", "Ga", "N", "Ga", "N", "Ga", "N", "Ga", "N", "Ga", "N", "Ga", "N", "Ga", "N", "Ga", "N", "Ga", "N", "Ga", "N", "Ga", "N", "Ga", "N", "Ga", "N", "Ga", "N", "Ga", "N", "Ga", "N", "Ga", "N", "Ga", "N", "Ga", "N", "Ga", "N", "Ga", "N", "Ga", "N", "Ga", "N", "Ga", "N", "Ga", "N", "Ga", "Ga", "Ga", "Ga", "N", "N", "N", "N", "N", "Ga", "N", "N", "Ga", "Ga", "Ga", "N", "Ga", "Ga", "Ga", "N", "N", "N", "N", "Ga", "N", "N", "Ga", "Ga", "Ga", "N", "N", "Ga", "Ga", "Ga", "Ga", "Ga", "Ga", "Ga", "Ga", "Ga", "Cu", "Cu", "Cu", "Cu", "Ga", "Ga", "Ga", "Ga", "Ga", "Ga", "Ga", "Ga", "Cu", "Cu", "Cu", "Cu", "Ga", "Ga", "Ga", "Ga", "Ga", "Ga", "Ga", "Ga", "Cu", "Cu", "Cu", "Cu", "Ga", "Ga", "Ga", "Ga"], "cartesian_positions_angstrom": [[-0.066, 1.009, -14.618], [-7.112, 4.536, -14.314], [-4.571, 3.227, -14.5], [0.566, 6.72, -14.383], [-3.479, 7.258, -13.613], [-6.538, 8.842, -13.643], [0.282, 3.321, -13.553], [-5.855, 6.103, -12.69], [-1.102, 5.379, -12.76], [-3.502, 4.809, -12.836], [-8.47, 5.558, -12.525], [1.484, 5.369, -12.509], [-1.611, 2.996, -12.035], [-1.607, 7.604, -11.935], [-4.816, 8.363, -11.944], [-7.853, 7.739, -11.805], [-4.823, 5.184, -10.219], [-1.564, 5.236, -10.197], [-4.802, 3.221, -10.142], [-1.587, 3.27, -10.083], [-8.012, 5.288, -10.116], [1.599, 5.22, -10.086], [1.622, 3.246, -10.006], [-4.779, 8.502, -10.021], [-3.213, 5.834, -9.287], [-3.185, 2.609, -9.208], [-6.366, 5.847, -9.208], [-0.012, 5.854, -9.179], [-3.196, 7.789, -9.196], [-0.011, 2.615, -9.166], [-0.022, 0.672, -9.137], [-6.349, 7.799, -9.136], [-3.195, 5.197, -7.4], [-3.194, 3.246, -7.368], [-6.375, 5.187, -7.365], [-0.009, 5.202, -7.346], [-3.185, 8.426, -7.357], [-0.004, 3.251, -7.33], [-6.381, 10.391, -7.321], [-6.371, 8.438, -7.31], [-4.778, 5.833, -6.456], [-1.613, 5.84, -6.454], [-7.962, 5.836, -6.435], [1.583, 5.844, -6.426], [-1.602, 2.606, -6.433], [-1.592, 7.794, -6.44], [-7.974, 7.793, -6.422], [-4.774, 7.788, -6.423], [-1.599, 5.198, -4.604], [-1.597, 3.243, -4.597], [1.592, 5.196, -4.591], [1.593, 3.241, -4.589], [-4.78, 5.195, -4.605], [-4.782, 3.239, -4.602], [-7.968, 5.195, -4.594], [-4.779, 8.433, -4.592], [-3.188, 2.599, -3.682], [0.0, 5.836, -3.682], [0.0, 2.599, -3.682], [0.0, 0.642, -3.682], [-3.188, 7.792, -3.682], [-3.188, 5.836, -3.682], [-6.377, 7.792, -3.682], [-6.377, 5.836, -3.682], [0.0, 5.196, -1.841], [0.0, 3.239, -1.841], [0.0, 0.002, -1.841], [-6.377, 8.433, -1.841], [-3.188, 5.196, -1.841], [-3.188, 3.239, -1.841], [-6.377, 5.196, -1.841], [-3.188, 8.433, -1.841], [-1.594, 2.599, -0.92], [1.594, 5.836, -0.92], [1.594, 2.599, -0.92], [-7.971, 5.836, -0.92], [-4.783, 2.599, -0.92], [-1.594, 5.836, -0.92], [-4.783, 7.792, -0.92], [-4.783, 5.836, -0.92], [1.594, 5.196, 0.92], [1.594, 3.239, 0.92], [-7.971, 5.196, 0.92], [-4.783, 8.433, 0.92], [-1.594, 5.196, 0.92], [-1.594, 3.239, 0.92], [-4.783, 5.196, 0.92], [-4.783, 3.239, 0.92], [0.0, 2.599, 1.841], [0.0, 0.642, 1.841], [-6.377, 7.792, 1.841], [-6.377, 5.836, 1.841], [-3.188, 2.599, 1.841], [0.0, 5.836, 1.841], [-3.188, 7.792, 1.841], [-3.188, 5.836, 1.841], [0.0, 0.002, 3.682], [-6.377, 8.433, 3.682], [-6.377, 5.196, 3.682], [-3.188, 8.433, 3.682], [0.0, 5.196, 3.682], [0.0, 3.239, 3.682], [-3.188, 5.196, 3.682], [-3.188, 3.239, 3.682], [1.597, 2.593, 4.597], [-7.97, 5.831, 4.599], [-4.781, 7.787, 4.598], [-4.78, 5.83, 4.607], [-1.593, 2.596, 4.592], [1.591, 5.832, 4.595], [-4.782, 2.594, 4.595], [-1.596, 5.831, 4.608], [1.585, 5.177, 6.423], [-7.963, 5.179, 6.432], [-4.772, 5.18, 6.445], [-1.598, 5.184, 6.448], [-1.584, 3.228, 6.435], [1.608, 3.22, 6.447], [-4.773, 8.418, 6.446], [-4.774, 3.224, 6.438], [-0.008, 0.621, 7.323], [0.007, 2.574, 7.343], [0.0, 5.818, 7.363], [-6.369, 5.813, 7.359], [-6.358, 7.763, 7.364], [-3.176, 2.582, 7.344], [-3.177, 7.771, 7.356], [-3.187, 5.817, 7.393], [-6.406, 10.342, 9.138], [0.002, 5.16, 9.2], [-6.37, 5.167, 9.198], [0.02, 3.209, 9.19], [-6.347, 8.392, 9.223], [-3.15, 3.232, 9.179], [-3.152, 8.412, 9.192], [-3.19, 5.181, 9.252], [-8.007, 5.782, 10.021], [1.593, 5.795, 10.096], [-7.957, 7.735, 10.097], [-1.572, 2.571, 10.126], [-1.552, 7.784, 10.104], [-1.578, 5.823, 10.136], [-4.804, 5.835, 10.156], [-4.731, 7.808, 10.206], [-8.345, 5.258, 11.874], [1.729, 5.242, 12.002], [-4.944, 5.356, 12.055], [-1.326, 5.564, 12.068], [1.682, 2.716, 12.594], [-1.413, 2.985, 12.599], [-4.011, 3.089, 12.518], [-3.794, 8.379, 12.574], [-0.051, 1.227, 13.669], [0.361, 6.353, 13.735], [-6.843, 5.622, 13.669], [-2.317, 7.012, 13.933], [-6.793, 7.919, 14.815], [-2.335, 4.626, 14.466], [-4.645, 6.509, 14.447], [0.303, 3.757, 14.557], [-1.302, 1.268, 15.805], [-3.816, 2.67, 15.532], [-6.241, 3.864, 15.347], [-8.538, 5.187, 15.597], [-0.37, 5.443, 16.163], [-2.871, 6.635, 16.343], [-5.143, 8.052, 16.565], [1.891, 4.042, 16.7], [-0.318, 3.009, 17.324], [-2.619, 4.212, 17.188], [-5.115, 5.472, 17.104], [-7.475, 6.788, 17.289], [1.228, 5.69, 18.44], [-1.027, 6.945, 18.11], [-3.351, 8.423, 18.191], [-5.861, 9.716, 18.32], [-1.022, 4.564, 19.277], [-3.316, 5.949, 18.824], [-5.641, 7.218, 18.931], [1.383, 3.207, 19.238], [-0.847, 2.144, 20.072], [-3.276, 3.482, 19.732], [-5.546, 4.814, 19.86], [-7.826, 5.975, 19.996]]}}], "run_times": ["structure search with the learned potential PET-MAD, 2 runs (184 atoms): 847 to 873 s each on 16 vCPUs (AMD EPYC).", "r²SCAN relaxation in our DFT code, 2 runs (184 atoms): 337 to 363 s each on 16 vCPUs (Intel Xeon).", "r²SCAN single point in our DFT code (184 atoms): 2,650 s on 16 vCPUs (Intel Xeon).", "r²SCAN single point in our DFT code (184 atoms): 421 s on 16 vCPUs (Intel Xeon)."]}